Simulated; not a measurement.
{"formula": "LiPuSbS4", "space_group": "Imma", "property": "magnetic ground state among collinear orders", "method": {"name": "r²SCAN+rVV10", "program": "dft", "known_error": "On compounds of Ce, Yb and the actinides in our tests, it told rightly whether a magnet has a net moment or is an antiferromagnet in 29 of 41, and gave moments to 30 of 43 that have no magnetic order."}, "notes": ["The moments are spins alone, and a site's is that within a sphere whose radius is about 0.4 of its atom's shortest bond.", "A label such as S1 counts that element's sites, in the structure's order.", "The values with spin–orbit coupling rest on a further run, with no atom moved and the spins started along c. All the others leave it out. A small change in an actinide's spin doesn't show that the coupling matters little.", "A partly filled 5f shell has several states in r²SCAN, and a calculation can end in one that is up to 0.1 eV per atom above the lowest, with another gap and another ranking of the magnetic orders.", "The moments on plutonium are the spins alone, without the orbital moment, which opposes the spin and is usually as large or larger. The real moments on plutonium, and their order, may be quite different, or they may vanish. With five 5f electrons plutonium's real moment is about 1 μB at most, and with six it is zero, so a larger spin here doesn't mean a larger real moment.", "r²SCAN puts the filled 5f levels of plutonium too high and the empty ones too low, so the real gap may be much wider than r²SCAN's.", "The ground state's two gaps alone don't show whether spin–orbit coupling has inverted the bands."], "caution": "Some of these results are doubtful; see the notes after them.", "structure": {"cell": {"a": 7.726, "b": 8, "c": 11.15}, "sites": [["Li", "4e", 0, 0.25, 0.6263], ["Pu", "4a", 0, 0, 0], ["Sb", "4c", 0.25, 0.25, 0.25], ["S", "8h", 0, 0.0077, 0.2395], ["S", "8i", 0.2355, 0.25, 0.0049]], "relaxed_in": "r²SCAN+rVV10", "starting_structure": "a calculated one from the Alexandria database"}, "values": {"magnetic_order": "antiferromagnetic", "kind_of_order_is_decided_in_this_method": true, "net_moment_μB_per_formula_unit": 0.0, "site_moments_μB": {"Pu": [4.04, -4.04], "S1": [0.06, -0.06]}, "with_spin_orbit": {"sizes_of_spin_moments_μB": {"Pu": 3.82}}, "without_it_on_the_same_k_points": {"sizes_of_spin_moments_μB": {"Pu": 4.04}}, "list_of_orders": [{"order": "the ground state's order (spins opposed in all of the Pu–Pu pairs at 4.00 Å and half at 6.78 Å)", "energy_meV_per_magnetic_atom": -2.8}, {"order": "spins opposed in none of the Pu–Pu pairs at 4.00 Å and all at 6.78 Å", "energy_meV_per_magnetic_atom": -1.9}, {"order": "spins opposed in none of the Pu–Pu pairs at 4.00 Å and half at 6.78 Å", "energy_meV_per_magnetic_atom": -0.8}, {"order": "spins opposed in half of the Pu–Pu pairs at 4.00 Å and 3/4 at 6.78 Å", "energy_meV_per_magnetic_atom": -0.3}, {"order": "parallel spins", "energy_meV_per_magnetic_atom": 0}]}, "ground_state": {"method": "r²SCAN+rVV10", "program": "dft", "energy_above_hull_meV_per_atom": 66}, "notes_on_the_results": {"notes": ["By their coarse meshes of k-points, the list's energies can be several meV off.", "Spins are opposed in all of the Pu–Pu pairs at 4.00 Å.", "This is the lowest state found from eight collinear starts. The list's distances and energies, per Pu, are from rougher runs with fewer k-points, on the structure relaxed from parallel spins. With the full k-points, and relaxed only where that promised a gain, this state lies 3.1 meV per Pu below parallel spins. Relaxing this order promised next to no gain, so its structure is the one to which the parallel start relaxed. The list leaves out further states, from +0.4 up."]}}